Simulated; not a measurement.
{"material": "amorphous SiO₂/largely crystalline HfO₂ with an oxide layer of 75% Sc and 25% Ag", "family": "dipole layers between amorphous silica and largely crystalline hafnia", "design": {"dopant": "Sc", "codopant": "Ag", "share": 25}, "added_cations_1e14_per_cm2": {"Ag": 1.81, "Sc": 5.44}, "method": "Learned potentials made this structure. NEP89 quenched the two films, and PET-MAD relaxed them, and then, with every mass set to 25 u, melted the middle of the stack at 5000 K, held it at 3200 K for 4.5 ps, cooled it to 1400 K in 9 ps and then to 100 K, and relaxed it. r²SCAN at 500 eV (PAW, Γ point, dipole correction) then relaxed it for up to 12 steps, towards 0.12 eV/Å. Atoms tagged 0 stayed where the potentials put them, and those tagged 2 moved as one body. The undoped stacks' and crystalline oxides' values were calculated beforehand in the DFT code, with the same PAW files. A threshold shift is the vacuum step of a blank, which is the same stack with a layer of HfO₂, less this stack's.", "check_against_measurements": "This method missed its check: for six elements, differences between mean shifts were 0.32 V off, where 0.25 was allowed and predicting no change gives 0.44. That supports a large change's direction, and not its size. The other quantities are unchecked. No measured shift was compared for Ag. Measured with Sc alone, in other stacks: −0.05 V for a whole film of its oxide, with fixed charge taken out (Adachi et al., ECS Transactions 11(4), 157, 2007).", "limits": "There is no silicon channel, gate metal or fixed charge, and the layer was put at the interface by hand. The potentials have no explicit long-range electrostatics. PET-MAD's energies favour large dipoles more than r²SCAN's do, so it probably exaggerates differences between layers. The slab's free faces can set its gap. The melt's height is fixed by an assumed volume for each oxide, which the added thickness mostly repeats.", "note": "This is one small glass. Its step scatters from glass to glass by 0.6 to 1.2 V, depending on the layer, so only the mean of many is a prediction. A state's shares are as the DFT code divides it among the atoms, and another division would give other shares.", "zero_of_the_shifts": "The blank only adds HfO₂ to HfO₂, which should shift nothing, yet its vacuum step lies 0.26 ± 0.05 V from that of the stack with no layer, for an unknown cause. So the zero of these shifts is unsure by about that much, and those from the blank were mostly more negative than the measured ones.", "threshold_shift_of_all_cells_V": {"mean": -0.388, "standard_error": 0.074, "cells": 125, "mean_from_the_stack_with_no_layer": -0.122}, "r2SCAN": {"vacuum_step_hafnia_less_silica_eV": -1.43, "slab_gap_eV": 3.237, "highest_filled_state_shares": {"O": 0.54, "Si": 0.0, "Hf": 0.01, "Ag": 0.42, "Sc": 0.03}, "lowest_empty_state_shares": {"O": 0.42, "Si": 0.02, "Hf": 0.4, "Ag": 0.09, "Sc": 0.06}, "threshold_shift_V": 0.883, "largest_force_left_eV_per_angstrom": 0.118, "dopants": {"Ag": {"effective_coordination_number": 3.47, "oxygen_bond_angstrom": 2.338, "share_of_its_oxygens_on_Si": 0.29, "share_of_its_oxygens_on_Hf": 0.71}, "Sc": {"effective_coordination_number": 4.96, "oxygen_bond_angstrom": 2.071, "share_of_its_oxygens_on_Si": 0.23, "share_of_its_oxygens_on_Hf": 0.77}}, "Si_O_Si_bridges": 45, "oxygens_on_one_Si": 6, "O_O_bonds": 0}, "structure_from_the_learned_potentials": {"cell_angstrom": [10.5, 10.5, 29.0], "elements": "O O Si Si O O O O O Si O O O Si Si Si O O Si O Si O O Si O Si O Si O O O O O O O Si Si O Si O Si Si Si O O O Si Si O Si O O O O Si O O Si O O O O O O Si O O O O O Si O Hf O O O O Hf Hf Hf O O O O O Hf O Hf O Hf O O O O Hf Hf O O Hf O O O Hf Hf Hf O O O O Hf O O Hf O O Hf Hf O O O O O O O O Hf O Hf O O O O Hf O O O Hf Hf O Hf O O Hf O Ag O Sc O O Sc Ag O O O O Sc O O Sc Sc O Sc", "tags": "010111000101001111101011001110110110000000100001010000011011101101010011221212221111212121112222121211121222112221121122122111121112122122211212111111111111111111", "positions_angstrom": [[4.548, 9.423, 6.454], [9.576, 3.582, 9.65], [1.286, 8.733, 9.063], [2.319, 2.148, 9.406], [4.153, 10.259, 11.463], [7.076, 8.767, 12.33], [8.358, 1.677, 8.624], [8.595, 7.397, 7.918], [8.01, 4.345, 7.73], [4.412, 6.21, 10.441], [7.079, 8.586, 5.965], [2.262, 1.288, 10.732], [4.397, 6.359, 8.841], [4.321, 5.8, 7.345], [6.444, 4.909, 12.159], [5.728, 7.833, 12.583], [8.998, 8.464, 10.516], [0.43, 9.309, 14.884], [9.393, 4.664, 10.83], [0.946, 1.65, 8.606], [9.366, 7.342, 9.373], [2.76, 8.645, 8.376], [6.15, 1.059, 9.991], [4.176, 3.085, 12.939], [8.089, 6.135, 5.738], [7.242, 4.876, 6.385], [6.475, 6.358, 12.951], [5.392, 0.909, 11.438], [4.779, 8.361, 13.751], [6.336, 0.711, 5.482], [5.586, 5.101, 10.794], [2.904, 5.869, 10.968], [6.229, 2.314, 7.522], [8.038, 4.358, 11.861], [2.774, 3.879, 12.565], [0.662, 1.818, 6.996], [0.393, 9.435, 6.389], [3.767, 2.085, 8.456], [6.037, 2.273, 5.924], [2.039, 2.406, 6.42], [8.977, 3.139, 8.193], [6.831, 1.205, 8.522], [2.515, 10.358, 11.417], [0.237, 0.528, 6.09], [6.647, 10.227, 7.901], [4.456, 2.57, 5.783], [3.451, 2.866, 7.039], [8.719, 8.462, 12.139], [1.895, 8.942, 5.947], [2.01, 4.53, 11.28], [9.952, 2.892, 6.911], [6.951, 3.549, 5.413], [3.434, 4.455, 7.321], [9.718, 8.455, 5.795], [8.378, 7.651, 6.33], [4.563, 2.3, 11.582], [2.13, 3.673, 9.905], [3.227, 8.516, 6.802], [9.393, 9.838, 12.802], [0.371, 4.744, 11.57], [4.922, 7.548, 11.199], [3.613, 6.975, 6.474], [6.433, 0.765, 12.65], [5.538, 4.019, 13.162], [6.135, 9.835, 6.404], [8.893, 5.997, 10.11], [0.512, 7.299, 9.24], [9.067, 7.212, 13.072], [0.296, 9.447, 8.002], [5.799, 5.492, 6.779], [0.296, 10.32, 13.644], [1.653, 9.308, 10.511], [1.56, 0.148, 22.058], [5.395, 8.902, 21.578], [9.462, 7.076, 19.682], [0.191, 0.151, 23.53], [1.403, 7.195, 19.97], [9.397, 1.897, 23.158], [1.559, 7.148, 22.056], [9.397, 8.896, 23.16], [3.952, 7.446, 16.542], [9.109, 4.965, 18.309], [3.412, 9.264, 18.818], [3.384, 10.429, 16.192], [5.44, 7.151, 23.536], [8.096, 6.821, 18.25], [8.252, 0.147, 23.586], [5.386, 5.346, 19.528], [2.672, 1.898, 21.774], [0.303, 5.486, 19.431], [6.286, 2.137, 17.541], [5.829, 0.344, 15.367], [0.192, 7.15, 23.531], [8.251, 3.648, 23.585], [4.144, 8.896, 23.162], [6.808, 7.148, 22.063], [6.572, 5.442, 17.93], [0.144, 5.403, 21.573], [2.192, 0.031, 17.848], [7.92, 1.898, 21.774], [8.998, 7.063, 16.422], [8.824, 2.1, 18.183], [7.786, 3.795, 17.175], [1.559, 3.648, 22.057], [5.219, 8.755, 19.4], [8.251, 7.147, 23.587], [5.44, 0.15, 23.535], [7.92, 5.399, 21.773], [3.72, 1.474, 18.284], [5.301, 2.119, 19.413], [7.922, 8.897, 21.774], [5.44, 3.65, 23.537], [4.144, 5.397, 23.163], [1.728, 5.418, 18.01], [0.983, 3.558, 19.868], [4.145, 1.896, 23.163], [7.797, 0.216, 18.136], [1.697, 10.31, 12.808], [0.145, 8.902, 21.574], [5.394, 5.402, 21.579], [6.671, 7.198, 19.881], [0.191, 3.649, 23.529], [2.999, 3.648, 23.585], [6.972, 8.412, 15.067], [1.309, 0.156, 19.878], [10.459, 1.704, 19.373], [6.614, 3.613, 19.947], [6.809, 0.147, 22.063], [6.29, 0.236, 19.756], [8.489, 0.133, 16.105], [7.249, 4.945, 15.535], [3.0, 0.147, 23.585], [5.03, 8.895, 15.738], [0.144, 1.902, 21.572], [2.673, 8.898, 21.77], [9.111, 0.169, 19.843], [9.396, 5.398, 23.159], [6.808, 3.648, 22.063], [5.393, 1.903, 21.579], [4.495, 1.684, 16.113], [8.638, 8.853, 18.224], [2.999, 7.147, 23.584], [10.357, 8.96, 19.479], [2.672, 5.398, 21.772], [8.828, 3.328, 13.75], [4.069, 3.822, 19.462], [2.646, 7.27, 18.105], [1.061, 8.519, 17.754], [6.09, 9.188, 17.653], [7.947, 6.663, 14.735], [4.932, 5.456, 15.919], [9.152, 3.225, 15.866], [1.23, 2.072, 17.626], [0.014, 0.085, 17.699], [3.997, 2.206, 14.252], [7.304, 10.311, 14.184], [4.203, 6.92, 19.352], [10.438, 1.29, 14.216], [10.064, 1.55, 16.185], [2.594, 3.551, 18.052], [3.866, 3.558, 16.581], [9.885, 8.903, 16.439]]}, "structure_after_r2SCAN": {"cell_angstrom": [10.5, 10.5, 29.0], "elements": "O O Si Si O O O O O Si O O O Si Si Si O O Si O Si O O Si O Si O Si O O O O O O O Si Si O Si O Si Si Si O O O Si Si O Si O O O O Si O O Si O O O O O O Si O O O O O Si O Hf O O O O Hf Hf Hf O O O O O Hf O Hf O Hf O O O O Hf Hf O O Hf O O O Hf Hf Hf O O O O Hf O O Hf O O Hf Hf O O O O O O O O Hf O Hf O O O O Hf O O O Hf Hf O Hf O O Hf O Ag O Sc O O Sc Ag O O O O Sc O O Sc Sc O Sc", "tags": "010111000101001111101011001110110110000000100001010000011011101101010011221212221111212121112222121211121222112221121122122111121112122122211212111111111111111111", "positions_angstrom": [[4.548, 9.423, 6.454], [9.589, 3.609, 9.632], [1.286, 8.733, 9.063], [2.323, 2.172, 9.39], [4.226, 10.278, 11.401], [7.15, 8.806, 12.178], [8.358, 1.677, 8.624], [8.595, 7.397, 7.918], [8.01, 4.345, 7.73], [4.424, 6.216, 10.427], [7.079, 8.586, 5.965], [2.308, 1.306, 10.704], [4.397, 6.359, 8.841], [4.321, 5.8, 7.345], [6.45, 4.917, 12.116], [5.817, 7.874, 12.463], [9.044, 8.546, 10.399], [0.539, 9.412, 14.733], [9.394, 4.693, 10.806], [0.946, 1.65, 8.606], [9.376, 7.35, 9.344], [2.76, 8.645, 8.376], [6.167, 1.081, 9.97], [4.178, 3.106, 12.863], [8.089, 6.135, 5.738], [7.242, 4.876, 6.385], [6.534, 6.393, 12.851], [5.433, 0.948, 11.408], [4.87, 8.436, 13.61], [6.336, 0.711, 5.482], [5.58, 5.09, 10.762], [2.915, 5.901, 10.964], [6.229, 2.314, 7.522], [8.03, 4.369, 11.81], [2.769, 3.885, 12.52], [0.662, 1.818, 6.996], [0.393, 9.435, 6.389], [3.767, 2.085, 8.456], [6.037, 2.273, 5.924], [2.039, 2.406, 6.42], [8.977, 3.139, 8.193], [6.831, 1.205, 8.522], [2.595, 10.372, 11.352], [0.237, 0.528, 6.09], [6.647, 10.227, 7.901], [4.456, 2.57, 5.783], [3.451, 2.866, 7.039], [8.787, 8.518, 12.011], [1.895, 8.942, 5.947], [2.01, 4.565, 11.248], [9.952, 2.892, 6.911], [6.951, 3.549, 5.413], [3.434, 4.455, 7.321], [9.718, 8.455, 5.795], [8.378, 7.651, 6.33], [4.604, 2.343, 11.511], [2.122, 3.7, 9.877], [3.227, 8.516, 6.802], [9.473, 9.883, 12.67], [0.377, 4.79, 11.535], [4.979, 7.571, 11.11], [3.613, 6.975, 6.474], [6.51, 0.828, 12.585], [5.52, 4.064, 13.134], [6.135, 9.835, 6.404], [8.879, 6.033, 10.11], [0.512, 7.299, 9.24], [9.158, 7.252, 12.905], [0.296, 9.447, 8.002], [5.799, 5.492, 6.779], [0.377, 10.389, 13.482], [1.686, 9.322, 10.493], [1.755, 0.179, 21.808], [5.589, 8.933, 21.329], [9.64, 7.11, 19.451], [0.386, 0.183, 23.281], [1.582, 7.22, 19.725], [9.592, 1.929, 22.908], [1.754, 7.179, 21.807], [9.592, 8.927, 22.911], [4.098, 7.44, 16.326], [9.262, 5.002, 18.106], [3.584, 9.281, 18.587], [3.544, 10.413, 15.996], [5.635, 7.182, 23.287], [8.248, 6.863, 18.041], [8.446, 0.179, 23.337], [5.56, 5.371, 19.281], [2.866, 1.929, 21.525], [0.463, 5.515, 19.187], [6.451, 2.182, 17.331], [5.998, 0.376, 15.257], [0.387, 7.182, 23.282], [8.446, 3.68, 23.335], [4.339, 8.928, 22.912], [7.003, 7.179, 21.813], [6.736, 5.485, 17.673], [0.339, 5.435, 21.324], [2.35, 0.043, 17.63], [8.114, 1.929, 21.525], [9.134, 7.085, 16.212], [8.995, 2.13, 17.976], [7.962, 3.822, 16.97], [1.754, 3.679, 21.808], [5.378, 8.764, 19.178], [8.446, 7.178, 23.338], [5.635, 0.181, 23.286], [8.115, 5.43, 21.524], [3.889, 1.49, 18.058], [5.473, 2.156, 19.178], [8.117, 8.928, 21.525], [5.635, 3.681, 23.287], [4.338, 5.428, 22.913], [1.878, 5.449, 17.763], [1.166, 3.591, 19.618], [4.339, 1.928, 22.914], [7.973, 0.249, 17.943], [1.817, 10.344, 12.751], [0.34, 8.933, 21.325], [5.588, 5.434, 21.33], [6.844, 7.211, 19.656], [0.386, 3.68, 23.28], [3.194, 3.68, 23.335], [7.113, 8.45, 14.874], [1.501, 0.189, 19.646], [10.64, 1.732, 19.143], [6.798, 3.649, 19.695], [7.004, 0.178, 21.814], [6.468, 0.263, 19.518], [8.65, 0.172, 15.918], [7.421, 4.899, 15.279], [3.194, 0.179, 23.336], [5.154, 8.923, 15.568], [0.339, 1.934, 21.323], [2.868, 8.929, 21.521], [9.295, 0.201, 19.632], [9.591, 5.429, 22.91], [7.003, 3.68, 21.813], [5.588, 1.934, 21.329], [4.643, 1.692, 15.945], [8.8, 8.888, 18.021], [3.193, 7.179, 23.335], [10.529, 8.986, 19.256], [2.866, 5.429, 21.523], [8.914, 3.19, 13.57], [4.243, 3.845, 19.23], [2.801, 7.289, 17.877], [1.217, 8.553, 17.526], [6.27, 9.145, 17.454], [8.066, 6.664, 14.55], [5.135, 5.496, 15.637], [9.374, 3.293, 15.704], [1.41, 2.087, 17.388], [0.161, 0.119, 17.507], [4.014, 2.148, 14.116], [7.454, 10.345, 14.06], [4.372, 6.932, 19.108], [10.505, 1.375, 13.987], [10.244, 1.599, 15.992], [2.755, 3.593, 17.818], [4.057, 3.595, 16.382], [10.016, 8.922, 16.253]]}, "run_times": ["melt and quench of 2 cells with the learned potential PET-MAD, 64 runs (162 atoms): 1,986 to 4,595 s each on 4 vCPUs (AMD EPYC, Intel Xeon).", "r²SCAN relaxation, 125 runs (162 atoms): 136 to 668 s each on 16 vCPUs (AMD EPYC, Intel Xeon).", "HSE06 single point, 4 runs (162 atoms): 524 to 683 s each on 16 vCPUs (AMD EPYC)."]}